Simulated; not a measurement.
{"formula": "Mn2O(BO3)", "space_group": "P2_1/c", "property": "band gap", "method": {"name": "HSE06, without phonons or spin–orbit coupling", "program": "dft", "known_error": "In our tests on 44 magnetic insulators of 3d metals, HSE06 missed the measured gap, mostly an edge of absorption, by 0.7 eV on average, and was usually too wide."}, "notes": ["HSE06's band edges were sought on its k-mesh, at points where the ground state's bands lie at or near their edges, and where its own levels pointed to a narrower gap. So a place that symmetry doesn't fix is usually taken from those bands, and is only rough.", "Excitations within a partly filled d shell can absorb light far below this gap.", "Coordinates of k are in the reciprocal axes of the conventional cell.", "The remaining notes are on the crystal's structure and ground state.", "r²SCAN+U can choose the wrong magnetic order, or give one to a crystal that really has none.", "With a U, an order of the d orbitals can distort a crystal far more than it really does."], "values": {"band_gap_eV": 2.51, "gap_type": "direct", "valence_top_at": "near k = (0, 0.5, 0.17)", "conduction_bottom_at": "near k = (0, 0.5, 0.17)", "least_direct_gap_eV": 2.51, "sizes_of_the_largest_moments_within_atomic_spheres_μB": {"Mn": 4.18}}, "structure": {"cell": {"a": 3.263, "b": 9.521, "c": 9.801, "beta": 108.5}, "sites": [["Mn", "4e", 0.1042, 0.0975, 0.3258], ["Mn", "4e", 0.2798, 0.616, 0.5601], ["B", "4e", 0.4401, 0.1714, 0.6355], ["O", "4e", 0.1048, 0.5115, 0.3869], ["O", "4e", 0.3549, 0.0323, 0.6288], ["O", "4e", 0.3669, 0.2459, 0.5083], ["O", "4e", 0.4078, 0.739, 0.7324]], "relaxed_in": "r²SCAN+U (U = 1.7 eV on Mn)", "starting_structure": "a guess, made by putting other elements into another crystal's structure, and relaxing or resizing it with learned potentials"}, "ground_state": {"method": "r²SCAN+U", "program": "dft", "energy_above_hull_meV_per_atom": 0, "band_gap_eV": 1.33, "magnetic_order": "antiferromagnetic"}, "notes_on_the_results": {"notes": ["The valence bands are as high at the zone-boundary point k = (0, 0.5, 0), to within 0.01 eV.", "The conduction bands are as low at the zone-boundary point k = (0, 0.5, 0), to within 0.01 eV.", "The remaining notes are on the crystal's structure and ground state.", "The crystal's relaxation began in space group Pnma with 28 atoms in the primitive cell, and didn't keep that symmetry."]}, "run_times": {"this_property": ["HSE06 single point with band energies (28 atoms, 45 k-points, bands at 9 k-points, spin-polarised): 1.8 min on 16 vCPUs (AMD EPYC)."]}}